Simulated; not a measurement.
{"formula": "Na3Sc2UTe6", "space_group": "C2/m", "property": "band gap", "method": {"name": "HSE06, without phonons or spin–orbit coupling", "program": "dft", "known_error": "We have no test on such magnets, and in our tests on four magnetic dioxides of actinides HSE06 missed the measured gap by 0.3 eV on average."}, "notes": ["Whether the gap is direct is judged in the zone of the magnetic cell, which is twice as large as the crystal's primitive cell and folds its bands.", "Spin–orbit coupling, which is left out, splits a partly filled f shell, and may change this gap markedly.", "The remaining notes are on the crystal's structure and ground state.", "A partly filled 5f shell has several states in r²SCAN, and a calculation can end in one that is up to 0.1 eV per atom above the lowest, with another gap and another ranking of the magnetic orders.", "The ground state's moments on uranium are the spins alone, without the orbital moments that spin–orbit coupling brings. The real moments on uranium, and their order, may be quite different, or they may vanish.", "r²SCAN+rVV10 can choose the wrong magnetic order, or give one to a crystal that really has none."], "caution": "The crystal's structure or ground state is in some doubt; see the notes after the results.", "values": {"band_gap_eV": 1.19, "gap_type": "indirect", "least_direct_gap_eV": 1.23, "band_gap_with_spin_orbit_eV": null}, "structure": {"cell": {"a": 7.481, "b": 12.964, "c": 7.823, "beta": 108.7}, "sites": [["Na", "2a", 0, 0, 0], ["Na", "4g", 0, 0.3396, 0], ["Sc", "4h", 0, 0.1678, 0.5], ["U", "2d", 0, 0.5, 0.5], ["Te", "4i", 0.2246, 0, 0.7285], ["Te", "8j", 0.2528, 0.3243, 0.7298]], "relaxed_in": "r²SCAN+rVV10", "starting_structure": "a calculated one from the Alexandria database"}, "ground_state": {"method": "r²SCAN+rVV10", "program": "dft", "energy_above_hull_meV_per_atom": 10, "band_gap_eV": 0.29, "band_gap_with_spin_orbit_eV": 0.21, "magnetic_order": "antiferromagnetic"}, "notes_on_the_results": {"notes": ["HSE06 with spin–orbit coupling isn't set up here for magnets. The change that the coupling makes in r²SCAN+rVV10 would leave a gap of 1.12 eV, but what it does to this partly filled shell there needn't hold in HSE06.", "The remaining notes are on the crystal's structure and ground state.", "The ground state's band edges weren't searched for again with spin–orbit coupling, so its gap with that may be too wide."]}, "run_times": {"this_property": ["HSE06 single point with band energies, with its SCF unconverged, 2 runs (24 atoms, 12 k-points, bands at 8 k-points, spin-polarised): 3.5 to 4.2 min each on 32 vCPUs (Intel Xeon).", "PBEsol+U single point, 2 runs (24 atoms, 4 k-points, spin-polarised): 17 s to 9.2 min each on 4 vCPUs (Intel Xeon).", "PBEsol+U search for the lowest filling of the orbitals (24 atoms, 4 k-points, spin-polarised, light settings): 3.8 min on 4 vCPUs (Intel Xeon).", "HSE06 single point with band energies (24 atoms, 12 k-points, bands at 8 k-points, spin-polarised): 29 min on 32 vCPUs (Intel Xeon).", "Together these used 21 vCPU-hours."]}}